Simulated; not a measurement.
{"formula": "Ag2ZnGa5", "space_group": "C2/m", "property": "orbital make-up of the electronic states", "method": {"name": "r²SCAN, with Löwdin's projections of the states", "program": "our DFT code", "known_error": "In our tests on 61 crystals, our DFT code and VASP agreed within 0.05 eV on a centre and 1 point on a share nine times in ten, but another choice of orbitals often changes a share by 10 to 60% of itself, and typically moves a centre by 0.1 eV, or by 0.3 for an early metal's d and 0.7 for a metal's p."}, "notes": ["Our DFT code projects the states on free atoms' orbitals, made orthogonal by Löwdin's method, and our own script averages over energy, so counts and shares are approximate.", "A shell's centre is the mean energy of the middle 80% of its filled states, over all its element's atoms, and its marks are the means around their 10% and 90% points. Its count includes its share of the bonds, so a formally empty shell has one too.", "In our tests against measurement (in arXiv:1505.05245 and arXiv:2007.11150), r²SCAN put the d states of Zn and Cd 1.6 to 3.2 eV too high.", "Energies are from the Fermi level, and states are counted down to −12 eV, or −17 for Zn 3d, Ga 4s and Ga 4p. A shell may have gaps between its marks, so its centre is a mean and needn't be a level. Weight in a distant band can pull a mark far out, and the centre too.", "Densities of states are of both spins, and are converged to about 5%, except beside narrow peaks and in dips. Those at the Fermi level are averaged over about 0.1 eV, so beside a steep edge they take in its tail.", "The rest of the states lies in shells that aren't named, such as most elements' outer s, or in no orbital, as between the atoms. Most metals' empty p shells aren't projected on, so their neighbours' counts and shares take in part of that weight."], "values": {"filled_shells": {"Ag 4d": {"electrons_per_atom": 9.7, "centre_eV": -5.42, "lower_mark_eV": -6.5, "upper_mark_eV": -4.1}, "Zn 3d": {"electrons_per_atom": 10.0, "centre_eV": -7.75, "lower_mark_eV": -8.0, "upper_mark_eV": -7.3}, "Ga 4s": {"electrons_per_atom": 1.3, "centre_eV": -5.96, "lower_mark_eV": -10.0, "upper_mark_eV": -1.3}, "Ga 4p": {"electrons_per_atom": 2.2, "centre_eV": -4.08, "lower_mark_eV": -8.7, "upper_mark_eV": -0.7}}, "states_at_the_fermi_level_per_eV_per_atom": 0.29, "mean_states_per_eV_per_atom_in_ranges_from_the_fermi_level": {"−1.5 to 0 eV": 0.32, "−0.3 to 0 eV": 0.3, "0 to 0.3 eV": 0.29, "0 to 1.5 eV": 0.31}, "shares_at_the_fermi_level_percent": {"Ga 4p": 61, "Ga 4s": 20, "Ag 4d": 5, "the rest": 14}, "states_at_the_fermi_level_per_eV_per_atom_of_its_element": {"Ag 4d": 0.061, "Zn 3d": 0.01, "Ga 4s": 0.094, "Ga 4p": 0.28}}, "structure": {"cell": {"a": 9.065, "b": 6.029, "c": 5.578, "beta": 115.72}, "sites": [["Ag", "2a", 0, 0, 0], ["Ag", "2b", 0, 0.5, 0], ["Zn", "2c", 0, 0, 0.5], ["Ga", "2d", 0, 0.5, 0.5], ["Ga", "4e", 0.25, 0.25, 0], ["Ga", "4f", 0.25, 0.25, 0.5]], "relaxed_in": "r²SCAN", "starting_structure": "a calculated one from the Alexandria database"}, "ground_state": {"method": "r²SCAN", "program": "our DFT code", "energy_above_hull_meV_per_atom": 108, "magnetic_order": "none"}, "notes_on_the_results": {"notes": ["Within 1.5 eV of the Fermi level the density of states, per eV and atom and averaged over about 0.1 eV, is highest (0.36) at −1.05 eV. Within 1.5 eV of the Fermi level it is lowest (0.29) at +0.05 eV.", "The remaining notes are on the crystal's structure and ground state.", "The crystal's relaxation began in space group P-1 with 8 atoms in the primitive cell, and ended within 0.03 Å of the higher symmetry of space group C2/m."]}, "run_times": {"this_property": ["Our DFT code, r²SCAN single point with density of states (8 atoms, 448 k-points, 2,548-point k-mesh for the density of states): 72 s on 16 vCPUs (AMD EPYC)."]}}